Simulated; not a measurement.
{"formula": "PbO", "space_group": "Pnma", "property": "electric field gradients and quadrupole couplings", "method": {"name": "r²SCAN+rVV10", "program": "dft", "known_error": "In our tests on 74 crystals, 83 quadrupole couplings of various elements lay typically 10% from the measured ones, and within 25% four times in five, though small ones can be far off."}, "notes": ["The gradients are for atoms at rest. Vzz is the tensor's principal value of largest size. A coupling is the size of eQVzz/h, for the isotope's tabulated quadrupole moment Q (Stone, IAEA, INDC(NDS)-0833, 2021).", "Spin–orbit coupling is left out, which can move the gradients at and beside Pb. In our tests it moved some heavy elements' by next to nothing, and Bi's in Bi₂Se₃ by over half.", "We haven't compared a gradient at Pb with measurement, so the known error doesn't cover it.", "The remaining notes are on the crystal's structure and ground state.", "The gap in r²SCAN+rVV10 is typically 20 to 30% too narrow, by our tests.", "With spin–orbit coupling a gap in r²SCAN+rVV10 is usually too narrow, so it needn't be nearer the real one than the gap without."], "caution": "The crystal's structure or ground state is in some doubt; see the notes after the results.", "values": {"sites": {"Pb": {"Vzz_1e21_V_per_m2": -44.5, "asymmetry": 0.17}, "O": {"Vzz_1e21_V_per_m2": -2.2, "asymmetry": 0.69, "Vzz_axis": "at 66° to its shortest bond (to Pb)", "isotope": "17O", "quadrupole_coupling_size_MHz": 1.36, "highest_NQR_line_MHz": 0.38}}}, "structure": {"cell": {"a": 12.053, "b": 3.495, "c": 3.567}, "sites": [["Pb", "4c", 0.1353, 0.25, 0.2416], ["O", "4c", 0.3175, 0.25, 0.1539]], "relaxed_in": "r²SCAN+rVV10", "starting_structure": "a calculated one from the Open Quantum Materials Database"}, "ground_state": {"method": "r²SCAN+rVV10", "program": "dft", "energy_above_hull_meV_per_atom": 35, "magnetic_order": "none"}, "notes_on_the_results": {"notes": ["By Löwdin's projections, O's p orbital along the axis of Vzz holds 1.71 electrons, and the two across it 1.63 each on average. These counts move charge from anions to cations, so they compare only between sites with like neighbours, and to about 0.03 electron. In our tests an imbalance of under 0.2 electron followed the gradient poorly.", "The remaining notes are on the crystal's structure and ground state.", "The crystal lies 35 meV per atom above another structure of this formula, a measured one (COD 9012701) in space group P4/nmm."]}, "run_times": {"this_property": ["r²SCAN+rVV10 single point with electric field gradients (8 atoms, 256 k-points): 11 s on 4 vCPUs (AMD EPYC).", "r²SCAN+rVV10 single point (8 atoms, 256 k-points): 13 s on 4 vCPUs (AMD EPYC).", "Together these used 96 vCPU-seconds."]}}